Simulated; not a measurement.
{"formula": "EuCl2F", "space_group": "C2/c", "property": "magnetic ordering temperature, exchange couplings and magnons", "method": {"name": "r²SCAN+U (U = 5.4 eV on Eu) linear response, with a classical Monte Carlo", "program": "The DFT code and UppASD 6.0.2", "known_error": "Our tests had too few crystals with such spins to give its error."}, "notes": ["These values belong to the calculated collinear order, which may well not be the real one, and another order would have others.", "The spins are turned slightly, with all the electrons free to relax, and the energy is mapped on E = −Σ J e·e over pairs of unit vectors, so a positive J favours parallel spins.", "The response is on a k-mesh of 147 points, with 92 empty bands and a smearing of 0.05 eV.", "The Curie–Weiss temperature is much rougher than an ordering temperature, and can have the wrong sign where couplings compete.", "With the same couplings, quantum spins S would have mean-field and Curie–Weiss temperatures (S + 1)/S times as large as these classical ones.", "The model leaves out the spins' dipolar energy, which matters where they order at a few kelvin.", "With a U the couplings and magnons may still be too strong. Classical spins order too low, which can hide that in the temperature.", "The remaining notes are on the crystal's structure and ground state.", "r²SCAN puts Eu's filled 4f levels too high, which narrows the gap of a compound of divalent Eu or closes it, and its volume can be 5% too small. It also binds trivalent Eu too weakly, by about 0.6 eV for each Eu atom beyond its usual error, in our test against measurement.", "Beside the open 4f shell of trivalent Ce, Eu or Yb, the gap in r²SCAN usually opens at the 4f levels, and was 4 to 8 times too narrow in our tests on five oxides.", "r²SCAN can choose the wrong magnetic order, or give one to a crystal that really has none."], "caution": "Some of these results are doubtful; see the notes after them.", "structure": {"cell": {"a": 9.138, "b": 5.915, "c": 6.905, "beta": 110.25}, "sites": [["Eu", "4e", 0, 0.2356, 0.25], ["Cl", "8f", 0.1901, 0.4798, 0.6015], ["F", "4a", 0, 0, 0]], "relaxed_in": "r²SCAN", "starting_structure": "a calculated one, made by putting other elements into a structure from the Materials Project or the Crystallography Open Database and relaxing it with the learned potential PET-OMat"}, "values": {"curie_temperature_K": null}, "ground_state": {"method": "r²SCAN", "program": "dft", "energy_above_hull_meV_per_atom": 31, "magnetic_order": "ferromagnetic", "kind_of_order_is_decided_in_this_method": false}, "notes_on_the_results": {"notes": ["None of the figures below is given as a value, since its Eu has the moment of the trivalent ion, whose real orbital moment cancels its spin, so that the real crystal may lack the model's spins on Eu.", "In this calculation it is an insulator. Its spins are Eu 5.99 μB, with what they induce around them.", "The chief couplings in meV, each with the first atom's number of such neighbours: Eu–Eu −0.50 (2 at 4.44 Å), −0.02 (2 at 4.68 Å), −0.05 (4 at 5.44 Å).", "All of one atom's couplings add up to: Eu −1.28 meV. The model fades them out between 7 and 14 Å, and each sum is of the faded ones, though the chief couplings are given whole.", "Cooled in UppASD, the model ends in a spiral or canted state, 1.2 meV per spin below this order. In that state the Eu–Eu pairs at 4.44 Å that are parallel in this order have a mean cosine of −1.00, and the Eu–Eu pairs at 5.44 Å that are parallel in this order have a mean cosine of −0.98.", "In a classical Monte Carlo (UppASD) the cooled state orders at 1.9 K, against 4.5 K in mean field. That state isn't the collinear order that was calculated. Couplings from small turns may not hold so far from the calculated order, so they suggest only that turning some spins would lower it. In one direction the order has next to no stiffness, so the Monte Carlo's figure depends much on the shape of the sample that was simulated, and isn't given as a value. The Curie–Weiss temperature is −5.0 K for these classical spins.", "In our tests this response put near neighbours' couplings up to about 4 meV too far in favour of the order that it started from. With couplings as weak as these, that can decide whether the order is stable, and raise its temperature and its magnons' energies and speeds.", "The remaining notes are on the crystal's structure and ground state.", "Its Eu has a moment of about 6 μB, which marks it as trivalent, or nearly so. The real trivalent ion has no moment in its ground state, since its orbital moment, which is left out here, cancels its spin. r²SCAN also puts its one empty majority-spin 4f level at or just above the Fermi level, which closes any real gap or makes it far too narrow.", "The magnetic order is undecided, since the lowest states are too close to rank with confidence."]}, "run_times": {"this_property": ["r²SCAN+U single point (8 atoms, 84 k-points, spin-polarised, light settings): 27 s on 4 vCPUs (Intel Xeon).", "r²SCAN+U single point with exchange couplings (8 atoms, 147 k-points, spin-polarised): 3.8 min on 16 vCPUs (Intel Xeon).", "UppASD, classical Heisenberg Monte Carlo temperature scan with the model's ground state (2 spins and 130 couplings per cell, supercells of some thousands of spins): 69 s on 16 vCPUs (AMD EPYC).", "Together these used 80 vCPU-minutes."]}}